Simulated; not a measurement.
{"formula": "Sr3Al2WO9", "space_group": "P-3m1", "property": "infrared spectrum", "method": {"name": "r²SCAN, from the harmonic vibrations at Γ and the Born charges", "program": "dft", "known_error": "In our tests of r²SCAN on 200 measured infrared and Raman lines of 41 crystals, half of the frequencies were within 1.6% and nine in ten within 7%, soft ones worst, but no intensity was compared with a measurement."}, "notes": ["By symmetry, the optical modes are 4A1g + 5Eg, seen in Raman spectra alone; 7A2u + 9Eu, seen in infrared spectra alone; and 2A1u + A2g, seen in neither.", "Only a few kinds of bond are examined in naming a mode's motion, so it may also stretch others.", "The lines are at their harmonic, transverse frequencies. Stability away from Γ wasn't calculated. Intensities are areas, averaged over directions and for a mole of the formula as it's written. A relative one has the largest as 100, and is null where symmetry forbids the line. Brackets give the direction of the field that is absorbed. Only the main shares of the kinetic energy are given.", "The values leave out spin–orbit coupling.", "The remaining notes are on the crystal's structure and ground state.", "The gap in r²SCAN is typically 20 to 30% too narrow, by our tests.", "With spin–orbit coupling a gap in r²SCAN is usually too narrow, so it needn't be nearer the real one than the gap without."], "values": {"infrared_active_lines": 16, "strongest_line_cm-1": 303, "its_intensity_km_per_mol": 4010, "total_intensity_km_per_mol": 15569, "highest_polar_longitudinal_frequency_cm-1": 825, "lines": [{"frequency_cm-1": 122, "symmetry": "Eu (⊥ c)", "relative_intensity": 6, "raman_active": false, "kinetic_energy": "Sr 65%, W 20%"}, {"frequency_cm-1": 132, "symmetry": "A2u (∥ c)", "relative_intensity": 0, "raman_active": false, "kinetic_energy": "Sr 84%, W 15%"}, {"frequency_cm-1": 139, "symmetry": "A1g", "relative_intensity": null, "raman_active": true, "kinetic_energy": "Sr 96%"}, {"frequency_cm-1": 141, "symmetry": "Eg", "relative_intensity": null, "raman_active": true, "kinetic_energy": "Sr 89%"}, {"frequency_cm-1": 157, "symmetry": "Eu (⊥ c)", "relative_intensity": 11, "raman_active": false, "kinetic_energy": "Sr 68%, O 21%"}, {"frequency_cm-1": 171, "symmetry": "A2u (∥ c)", "relative_intensity": 16, "raman_active": false, "kinetic_energy": "Sr 65%, O 20%"}, {"frequency_cm-1": 174, "symmetry": "A1u", "relative_intensity": null, "raman_active": false, "kinetic_energy": "O 100%"}, {"frequency_cm-1": 184, "symmetry": "Eg", "relative_intensity": null, "raman_active": true, "kinetic_energy": "O 88%"}, {"frequency_cm-1": 189, "symmetry": "Eu (⊥ c)", "relative_intensity": 11, "raman_active": false, "kinetic_energy": "O 60%, Sr 23%, Al 17%"}, {"frequency_cm-1": 194, "symmetry": "A2g", "relative_intensity": null, "raman_active": false, "kinetic_energy": "O 100%"}, {"frequency_cm-1": 295, "symmetry": "A2u (∥ c)", "relative_intensity": 23, "raman_active": false, "kinetic_energy": "O 45%, W 38%"}, {"frequency_cm-1": 303, "symmetry": "Eu (⊥ c)", "relative_intensity": 100, "raman_active": false, "kinetic_energy": "O 75%, W 21%"}, {"frequency_cm-1": 305, "symmetry": "A1u", "relative_intensity": null, "raman_active": false, "kinetic_energy": "O 100%"}, {"frequency_cm-1": 315, "symmetry": "Eu (⊥ c)", "relative_intensity": 55, "raman_active": false, "kinetic_energy": "O 87%"}, {"frequency_cm-1": 334, "symmetry": "Eu (⊥ c)", "relative_intensity": 25, "raman_active": false, "kinetic_energy": "O 55%, Al 37%"}, {"frequency_cm-1": 349, "symmetry": "A2u (∥ c)", "relative_intensity": 61, "raman_active": false, "kinetic_energy": "Al 69%, O 29%", "motion": "stretches Al–O"}, {"frequency_cm-1": 427, "symmetry": "A1g", "relative_intensity": null, "raman_active": true, "kinetic_energy": "Al 55%, O 43%"}, {"frequency_cm-1": 431, "symmetry": "Eg", "relative_intensity": null, "raman_active": true, "kinetic_energy": "Al 81%, O 18%", "motion": "stretches Al–O"}, {"frequency_cm-1": 449, "symmetry": "Eu (⊥ c)", "relative_intensity": 1, "raman_active": false, "kinetic_energy": "O 94%"}, {"frequency_cm-1": 472, "symmetry": "Eg", "relative_intensity": null, "raman_active": true, "kinetic_energy": "O 91%"}, {"frequency_cm-1": 497, "symmetry": "A2u (∥ c)", "relative_intensity": 6, "raman_active": false, "kinetic_energy": "O 92%"}, {"frequency_cm-1": 526, "symmetry": "A1g", "relative_intensity": null, "raman_active": true, "kinetic_energy": "O 58%, Al 40%"}, {"frequency_cm-1": 580, "symmetry": "Eu (⊥ c)", "relative_intensity": 0, "raman_active": false, "kinetic_energy": "O 78%, Al 19%", "motion": "stretches Al–O and W–O"}, {"frequency_cm-1": 637, "symmetry": "Eg", "relative_intensity": null, "raman_active": true, "kinetic_energy": "O 93%", "motion": "stretches W–O"}, {"frequency_cm-1": 663, "symmetry": "Eu (⊥ c)", "relative_intensity": 51, "raman_active": false, "kinetic_energy": "O 95%", "motion": "stretches Al–O"}, {"frequency_cm-1": 670, "symmetry": "A2u (∥ c)", "relative_intensity": 21, "raman_active": false, "kinetic_energy": "O 97%", "motion": "stretches Al–O and W–O"}, {"frequency_cm-1": 825, "symmetry": "A2u (∥ c)", "relative_intensity": 0, "raman_active": false, "kinetic_energy": "O 93%", "motion": "stretches Al–O"}, {"frequency_cm-1": 857, "symmetry": "A1g", "relative_intensity": null, "raman_active": true, "kinetic_energy": "O 99%", "motion": "stretches W–O and Al–O"}]}, "structure": {"cell": {"a": 5.426, "c": 6.684}, "sites": [["Sr", "1a", 0, 0, 0], ["Sr", "2d", "1/3", "2/3", 0.3143], ["Al", "2d", "1/3", "2/3", 0.8522], ["W", "1b", 0, 0, 0.5], ["O", "3e", 0.5, 0, 0], ["O", "6i", 0.1669, 0.8331, 0.6651]], "relaxed_in": "r²SCAN", "starting_structure": "a calculated one from the Alexandria database"}, "ground_state": {"method": "r²SCAN", "program": "dft", "energy_above_hull_meV_per_atom": 0, "magnetic_order": "none"}, "notes_on_the_results": {"notes": ["The Born charges, as means over directions and each element's atoms, are 2.57 for Sr, 3.63 for Al, 7.05 for W and −2.45 for O. A line's dipole needn't follow from the mean Born charges, since their principal values run from −4.07 to −1.68 for O."]}, "run_times": {"this_property": ["r²SCAN DFPT Γ-point phonons, permittivity and Born charges with their ground state (15 atoms, 100 k-points, further k-points of its own for the field's response): 24 s on 16 vCPUs (AMD EPYC)."]}}